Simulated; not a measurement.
{"material": "amorphous Sn₄₂Ga₂₉In₁₅Zn₁₄ oxide", "nominal_atomic_percent": {"Ga": 10.98, "In": 5.68, "O": 62.12, "Sn": 15.91, "Zn": 5.3}, "how_its_cells_were_made": "The learned potential PET-MAD-S 1.6 cooled 6 melts of about 100 atoms (starting temperature 3300 to 3700 K) at 73 to 81 K/ps, with its pressure corrected to DFT's, to 45% of their starting temperature, and then to 300 K in a few ps. VASP, in r²SCAN+rVV10 without spin, then relaxed each glass's atoms and volume at 0 K. Springs kept the hot anions from pairing. So fast a quench leaves more disorder than a real glass has, and the composition may really crystallise or unmix.", "cell": "Number 6 of 6. One cell's values scatter about the glass's.", "atoms_in_the_cell": {"Ga": 12, "In": 6, "O": 64, "Sn": 16, "Zn": 5}, "structure": {"method": "A learned potential's quench, last relaxed in r²SCAN+rVV10 by our DFT code.", "cubic_cell_side_angstrom": 10.765, "positions_angstrom": {"Ga": [[1.88, 8.47, 5.75], [8.51, 7.08, 3.11], [6.71, 3.52, 5.17], [7.61, 4.5, 0.04], [10.71, 10.61, 7.4], [6.99, 9.52, 1.07], [9.25, 1.46, 5.17], [9.6, 4.48, 5.22], [3.17, 4.45, 1.6], [10.21, 8.37, 0.53], [8.49, 2.72, 2.22], [4.52, 5.5, 9.85]], "In": [[5.47, 1.96, 2.59], [9.0, 2.62, 8.08], [2.84, 8.34, 0.66], [2.84, 0.62, 9.0], [9.43, 7.71, 6.08], [7.91, 9.91, 8.77]], "O": [[4.28, 0.91, 4.02], [10.59, 2.85, 9.53], [4.78, 1.9, 9.15], [1.02, 8.08, 10.33], [0.02, 7.11, 7.55], [8.86, 4.25, 1.34], [3.56, 6.36, 1.17], [10.0, 6.99, 1.83], [10.57, 4.38, 6.81], [7.21, 5.96, 2.62], [1.23, 10.38, 6.14], [5.97, 8.0, 0.84], [2.16, 5.14, 7.95], [8.59, 5.87, 10.05], [7.05, 2.91, 3.48], [5.83, 9.72, 5.05], [4.37, 4.95, 3.15], [2.9, 9.53, 4.62], [3.28, 4.21, 10.42], [4.78, 7.61, 3.56], [8.28, 3.45, 6.11], [9.63, 10.74, 4.01], [10.16, 1.92, 1.73], [3.64, 9.61, 9.68], [2.4, 2.56, 8.04], [6.95, 2.26, 1.03], [0.27, 8.37, 4.72], [1.88, 1.58, 10.75], [3.48, 6.99, 9.47], [3.67, 2.65, 1.93], [2.3, 6.59, 5.21], [1.67, 2.55, 5.06], [3.65, 9.97, 1.72], [1.31, 4.12, 1.66], [7.97, 8.11, 4.69], [3.84, 0.68, 6.86], [9.23, 9.52, 7.22], [9.49, 6.13, 4.47], [6.12, 5.24, 5.39], [0.55, 5.47, 9.9], [1.52, 0.79, 3.2], [5.87, 5.17, 0.33], [5.98, 9.58, 7.72], [0.81, 4.72, 4.18], [4.81, 7.17, 6.54], [1.53, 8.23, 2.44], [8.26, 6.26, 7.16], [5.21, 4.7, 8.26], [7.5, 3.4, 9.32], [8.86, 0.9, 9.77], [8.6, 8.71, 10.39], [10.09, 1.47, 6.77], [7.54, 0.79, 5.21], [0.73, 0.03, 9.02], [5.99, 7.15, 8.91], [3.64, 4.27, 5.9], [6.5, 10.47, 10.37], [5.59, 2.44, 6.15], [9.68, 2.89, 4.02], [8.29, 8.96, 2.31], [10.71, 10.09, 1.15], [7.22, 1.09, 7.91], [2.5, 8.35, 7.48], [6.27, 10.57, 2.55]], "Sn": [[6.66, 1.63, 9.87], [0.46, 9.79, 3.13], [4.54, 9.64, 3.5], [4.25, 6.06, 4.89], [1.58, 3.76, 9.48], [6.35, 6.08, 7.23], [2.61, 0.77, 5.19], [5.89, 0.41, 6.47], [1.67, 4.55, 6.03], [4.29, 3.08, 7.52], [7.67, 9.93, 4.02], [10.65, 1.05, 10.66], [4.44, 8.41, 8.26], [1.57, 6.96, 8.74], [5.43, 6.41, 2.01], [0.79, 2.84, 3.15]], "Zn": [[7.3, 7.23, 10.32], [0.76, 6.68, 3.54], [10.39, 5.31, 0.84], [2.83, 0.95, 1.55], [9.67, 5.74, 8.45]]}}, "density": {"method": "The volume that VASP's r²SCAN+rVV10 gave after the learned potential's quench.", "known_error": "It was 4% from the measured density (root mean square) in 45 oxide glasses and dense films.", "g_per_cm3": 6.36}, "thermal_conductivity": {"method": "Calculated by the harmonic theory of Allen and Feldman, in r²SCAN+rVV10 without spin, by our plane-wave PAW DFT code. That relaxed the cell's atoms again at its volume, to 0.003 eV/Å, and found its force constants by perturbation theory, at 500 eV and Γ. They were interpolated to 4×4×4 wavevectors, with the long-ranged forces of the Born charges. A mode's diffusivity sums its couplings to the others by the heat flux, and we gave that sum's delta function a Gaussian's standard deviation of 1 meV, which is four spacings of the lower half of the modes. The modes have Bose–Einstein statistics, and the structure is frozen at every temperature. Anharmonicity, the long free paths of sound waves, any electrons' heat and a film's interfaces are left out.", "known_error": "It usually reads low, and it failed its check on films. For about 55 bulk oxide glasses at room temperature, it gave a median 0.8 of the measured value, and 0.65 to 1.1 for eight in ten. About a quarter of those were measured as diffusivities, which we multiplied by our own heat capacities. For 19 oxide and nitride films the median was 0.8 too, but that range was 0.5 to 1.6, and it predicted the changes between one laboratory's films no better than assuming none. In–Zn and In–Ga–Zn oxides read 0.45 to 0.75, and no oxide of Hf or Zr could be checked. Other temperatures are nearly unchecked, and the cold values can be much lower still, as Si₃N₄'s was at 100 K.", "at_300_k_w_per_m_k": 0.87, "along_x_y_and_z_at_300_k_w_per_m_k": [0.866, 0.856, 0.887], "by_temperature_w_per_m_k": {"100 K": 0.478, "150 K": 0.635, "200 K": 0.742, "250 K": 0.817, "300 K": 0.87, "400 K": 0.934, "500 K": 0.969, "600 K": 0.99}}, "dielectric_response": {"method": "Perturbation theory in r²SCAN+rVV10 by our DFT code, on a shifted 2×2×2 mesh, with the ions' part from the harmonic modes at Γ. One soft mode can dominate that part in a cell.", "known_error": "These weren't themselves checked against measurements. In 356 oxide cells both constants were a median 2% above those of a method in VASP, whose static constant erred by about 25% against measured oxides. That one was 1.6 to 1.8 times too high for five of nine films with much La or Zr, and only 0.4 to 0.6 of the four highest measured constants, those of Nb₂O₅, SrTa₂O₆, LaLuO₃ and a bismuth borate.", "electronic_dielectric_constant": 4.23, "static_dielectric_constant": 15.1, "mean_born_charges_e": {"Ga": 3.06, "In": 3.4, "O": -2.08, "Sn": 4.05, "Zn": 2.23}}, "run_times": ["r²SCAN+rVV10 relaxation, perturbation theory with a field and Allen–Feldman sums in our DFT code (103 atoms): 612 s on 16 vCPUs (AMD EPYC)."]}